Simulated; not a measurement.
{"series": "Wet etching by H₃PO₄, with 2 further water molecules: Si–NHSiH₃, with NH₂ or F on the centre", "what_changes": "the number of F groups on the centre", "about": "These values are gathered from the members' own records, and the series may have further members that aren't given here. A pair of members is compared in the methods that have both. The methods disagree on it if two put it in opposite orders, each by more than any stated margin, and it's otherwise too close to tell if one is within that margin. Signs are counted likewise. A percentage is null where the mean size is within the margin. Agreement between methods doesn't show that they're right.", "quantities": [{"quantity": "the free-energy barrier at 25 °C, in kJ/mol, as the largest rise from the separate reactants, their complex or an intermediate", "methods_and_checks": ["Each cluster is a free molecule, whose name gives the bond that breaks after a dash, or as atoms 1 and 2 of its SMILES, and one step's rate isn't a film's etch rate. The functionals' values are def2-TZVPD single points by PySCF 2.15.1, in SMD water unless another continuum is named, on B3LYP-D4's structures, which a learned potential proposed, and with B3LYP-D4's vibrations. Any CCSD(T) is Psi4 1.11's DLPNO, with MP2's correction to the basis limit and ωB97M-V's solvation. The separate reactants are the cluster alone, and the etchant with its waters, each at 1 mol/L but for water, which is pure. Every method's barrier is along the path whose top is the lowest found by ωB97M-V, though it may start from a minimum beside that path, and every method's highest free energy is on that same path, which needn't be the lowest by the other methods. These calculations missed their check against measurements. ωB97M-V's barriers are 13 kJ/mol (17%) off on average for molecules in water, and order 49 of 53 clearly different pairs rightly, but its differences are about as far off as the measured ones are large. Against films' etch rates it's 27 kJ/mol (30%) off for Si, Ge and their compounds, and 44 (54%) too low for metals' oxides. It orders only 24 of 35 clear pairs of films rightly, and wrongly makes nitride faster than silica in dilute HF, and Ge slower than Si in H₂O₂."]}, {"quantity": "the path's highest free energy above the separate reactants at 25 °C, in kJ/mol", "methods_and_checks": ["Each cluster is a free molecule, whose name gives the bond that breaks after a dash, or as atoms 1 and 2 of its SMILES, and one step's rate isn't a film's etch rate. The functionals' values are def2-TZVPD single points by PySCF 2.15.1, in SMD water unless another continuum is named, on B3LYP-D4's structures, which a learned potential proposed, and with B3LYP-D4's vibrations. Any CCSD(T) is Psi4 1.11's DLPNO, with MP2's correction to the basis limit and ωB97M-V's solvation. The separate reactants are the cluster alone, and the etchant with its waters, each at 1 mol/L but for water, which is pure. Every method's barrier is along the path whose top is the lowest found by ωB97M-V, though it may start from a minimum beside that path, and every method's highest free energy is on that same path, which needn't be the lowest by the other methods. These calculations missed their check against measurements. ωB97M-V's barriers are 13 kJ/mol (17%) off on average for molecules in water, and order 49 of 53 clearly different pairs rightly, but its differences are about as far off as the measured ones are large. Against films' etch rates it's 27 kJ/mol (30%) off for Si, Ge and their compounds, and 44 (54%) too low for metals' oxides. It orders only 24 of 35 clear pairs of films rightly, and wrongly makes nitride faster than silica in dilute HF, and Ge slower than Si in H₂O₂."], "members": [{"member": "Si(NH₂)₂F–NHSiH₃", "ωB97M-V": 10.3, "PBE0-D3(BJ)": 6.2, "r²SCAN-D4": 4.1, "LC-ωPBE-D3(BJ)": 8.1, "ωB97M-V in C-PCM": 15.5}, {"member": "SiF₃–NHSiH₃", "ωB97M-V": 32.7, "PBE0-D3(BJ)": 33.1, "r²SCAN-D4": 29.4, "LC-ωPBE-D3(BJ)": 36.1, "ωB97M-V in C-PCM": 37.3}], "agreement": {"margin": 4.0, "all methods": {"on_each_member's_sign": {"agree": 2, "disagree": 0}, "on_each_pair's_order": {"agree": 1, "disagree": 0}}, "PBE0-D3(BJ) against ωB97M-V": {"on_each_member's_sign": {"agree": 2, "disagree": 0}, "on_each_pair's_order": {"agree": 1, "disagree": 0}, "mean_difference": -1.85, "mean_absolute_difference_as_percent_of_the_mean_size": 10.5, "mean_absolute_difference_in_changes_between_members_as_percent_of_their_mean_size": 20.1}, "r²SCAN-D4 against ωB97M-V": {"on_each_member's_sign": {"agree": 2, "disagree": 0}, "on_each_pair's_order": {"agree": 1, "disagree": 0}, "mean_difference": -4.75, "mean_absolute_difference_as_percent_of_the_mean_size": 22.1, "mean_absolute_difference_in_changes_between_members_as_percent_of_their_mean_size": 12.9}, "LC-ωPBE-D3(BJ) against ωB97M-V": {"on_each_member's_sign": {"agree": 2, "disagree": 0}, "on_each_pair's_order": {"agree": 1, "disagree": 0}, "mean_difference": 0.6, "mean_absolute_difference_as_percent_of_the_mean_size": 13.0, "mean_absolute_difference_in_changes_between_members_as_percent_of_their_mean_size": 25.0}, "ωB97M-V in C-PCM against ωB97M-V": {"on_each_member's_sign": {"agree": 2, "disagree": 0}, "on_each_pair's_order": {"agree": 1, "disagree": 0}, "mean_difference": 4.9, "mean_absolute_difference_as_percent_of_the_mean_size": 22.8, "mean_absolute_difference_in_changes_between_members_as_percent_of_their_mean_size": 2.7}}}, {"quantity": "the free energy of the whole reaction with the neutral reagent, between separate molecules with no explicit water at 25 °C, in kJ/mol", "methods_and_checks": ["Each cluster is a free molecule, whose name gives the bond that breaks after a dash, or as atoms 1 and 2 of its SMILES, and one step's rate isn't a film's etch rate. The functionals' values are def2-TZVPD single points by PySCF 2.15.1, in SMD water unless another continuum is named, on B3LYP-D4's structures, which a learned potential proposed, and with B3LYP-D4's vibrations. Any CCSD(T) is Psi4 1.11's DLPNO, with MP2's correction to the basis limit and ωB97M-V's solvation. The separate reactants are the cluster alone, and the etchant with its waters, each at 1 mol/L but for water, which is pure.", "Against eight measured equilibria, ωB97M-V's net reactions are 28 kJ/mol (109%) too favourable for the four in which HF replaces a borate's OH, and 6 (47%) off on average for the rest."], "members": [{"member": "Si(NH₂)₂F–NHSiH₃", "note": "The form of N[Si](N)(F)OP(=O)(O)O that is used has NH₃(Si) and O(P) in place of the named form's NH₂(Si) and OH(P), since none was found that is clearly lower by ωB97M-V.", "ωB97M-V": -40.1, "PBE0-D3(BJ)": -42.3, "r²SCAN-D4": -47.0, "LC-ωPBE-D3(BJ)": -41.7, "CCSD(T)": -40.8, "ωB97M-V in C-PCM": -34.5}, {"member": "SiF₃–NHSiH₃", "ωB97M-V": -6.0, "PBE0-D3(BJ)": -4.5, "r²SCAN-D4": -9.4, "LC-ωPBE-D3(BJ)": -3.5, "CCSD(T)": -8.1, "ωB97M-V in C-PCM": -10.7}], "agreement": {"margin": 4.0, "all methods": {"on_each_member's_sign": {"agree": 1, "disagree": 0, "too_close_to_tell": 1}, "on_each_pair's_order": {"agree": 1, "disagree": 0}}, "PBE0-D3(BJ) against ωB97M-V": {"on_each_member's_sign": {"agree": 2, "disagree": 0}, "on_each_pair's_order": {"agree": 1, "disagree": 0}, "mean_difference": -0.35, "mean_absolute_difference_as_percent_of_the_mean_size": 8.0, "mean_absolute_difference_in_changes_between_members_as_percent_of_their_mean_size": 10.9}, "r²SCAN-D4 against ωB97M-V": {"on_each_member's_sign": {"agree": 2, "disagree": 0}, "on_each_pair's_order": {"agree": 1, "disagree": 0}, "mean_difference": -5.15, "mean_absolute_difference_as_percent_of_the_mean_size": 22.3, "mean_absolute_difference_in_changes_between_members_as_percent_of_their_mean_size": 10.3}, "LC-ωPBE-D3(BJ) against ωB97M-V": {"on_each_member's_sign": {"agree": 1, "disagree": 0, "too_close_to_tell": 1}, "on_each_pair's_order": {"agree": 1, "disagree": 0}, "mean_difference": 0.45, "mean_absolute_difference_as_percent_of_the_mean_size": 8.9, "mean_absolute_difference_in_changes_between_members_as_percent_of_their_mean_size": 12.0}, "CCSD(T) against ωB97M-V": {"on_each_member's_sign": {"agree": 2, "disagree": 0}, "on_each_pair's_order": {"agree": 1, "disagree": 0}, "mean_difference": -1.4, "mean_absolute_difference_as_percent_of_the_mean_size": 6.1, "mean_absolute_difference_in_changes_between_members_as_percent_of_their_mean_size": 4.1}, "ωB97M-V in C-PCM against ωB97M-V": {"on_each_member's_sign": {"agree": 2, "disagree": 0}, "on_each_pair's_order": {"agree": 1, "disagree": 0}, "mean_difference": 0.45, "mean_absolute_difference_as_percent_of_the_mean_size": 22.3, "mean_absolute_difference_in_changes_between_members_as_percent_of_their_mean_size": 30.2}}}]}